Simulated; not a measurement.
{"formula": "Au8InSb4", "space_group": "P-1", "property": "Mössbauer parameters", "of": {"nucleus": "121Sb"}, "method": {"name": "r²SCAN", "program": "dft", "known_error": "In our tests its isomer shifts missed 16 measured ones by 0.5 mm/s on average, and its quadrupole couplings missed 83 measured ones of various elements, three of them Sb's, by 10% in the median."}, "notes": ["The parameters are for atoms at rest. Velocities are for the γ ray of 37.13 keV. The coupling is eQVzz, for the ground level's tabulated quadrupole moment Q of −543 mb (Stone, IAEA, INDC(NDS)-0833, 2021). A site's number counts its element's sites in the structure's order.", "The isomer shift is against InSb, from the density at the nucleus by a straight line that is fitted to the measured shifts of 16 sites. In our tests that line put InSb itself at +0.47 mm/s, and not at zero. How well it ranks similar crystals hasn't been tested.", "Spin–orbit coupling is left out, which can move the gradients at and beside Au, In and Sb. In our tests it moved some heavy elements' by next to nothing, and Bi's in Bi₂Se₃ by over half."], "structure": {"cell": {"a": 6.7, "b": 6.927, "c": 7.812, "alpha": 78.6, "beta": 66.29, "gamma": 61.12}, "sites": [["Au", "2i", 0.1663, 0.2303, 0.651], ["Au", "2i", 0.3684, 0.7695, 0.6564], ["Au", "2i", 0.3823, 0.0078, 0.2995], ["Au", "2i", 0.4764, 0.7341, 0.9912], ["In", "1a", 0, 0, 0], ["Sb", "2i", 0.0171, 0.3825, 0.178], ["Sb", "2i", 0.2794, 0.6577, 0.3593]], "relaxed_in": "r²SCAN", "starting_structure": "a calculated one from the Alexandria database"}, "values": {"sites": {"Sb1": {"isomer_shift_mm_per_s": -2.07, "quadrupole_coupling_mm_per_s": 3.75, "Vzz_1e21_V_per_m2": -8.54, "asymmetry": 0.78, "Vzz_axis": "towards a neighbouring Au"}, "Sb2": {"isomer_shift_mm_per_s": -1.93, "quadrupole_coupling_mm_per_s": -4.34, "Vzz_1e21_V_per_m2": 9.89, "asymmetry": 0.19, "Vzz_axis": "towards a neighbouring Au"}}, "mean_isomer_shift_mm_per_s": -2.0}, "ground_state": {"method": "r²SCAN", "program": "dft", "energy_above_hull_meV_per_atom": 59, "magnetic_order": "none"}, "notes_on_the_results": {"notes": ["By Löwdin's projections, Sb1's valence shell holds 1.79 s and 3.37 p electrons, of which the p orbital along the axis of Vzz holds 1.17 electrons, and the two across it 1.10 each on average; Sb2's valence shell holds 1.83 s and 3.43 p electrons, of which the p orbital along the axis of Vzz holds 1.09 electrons, and the two across it 1.17 each on average. These counts move charge from anions to cations, so they compare only between sites with like neighbours, and to about 0.03 electron. In our tests an imbalance of under 0.2 electron followed the gradient poorly. In a few test crystals an s electron was worth about −19 mm/s of shift, and a p electron +1."]}, "run_times": {"this_property": ["r²SCAN single point with electric field gradients, 2 runs (13 atoms): 41 s (336 k-points) and 82 s (720 k-points) on 16 vCPUs (Intel Xeon).", "r²SCAN single point (13 atoms, 336 k-points): 62 s on 16 vCPUs (Intel Xeon).", "Together these used 49 vCPU-minutes."]}}